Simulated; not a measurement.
{"material": "Mo₂N on AlN(000-1)", "family": "contacts to nitride semiconductors", "design": {"semiconductor": "AlN", "face": "(000-1)", "contact": "Mo2N"}, "name": "Mo₂N on AlN(000-1)", "semiconductor": "AlN", "semiconductor_face": "(000-1)", "contact": "Mo2N", "contact_structure": "relaxed from COD 1541975", "contact_space_group": "I4_1/amd", "spin": "none, so any magnetic order is left out", "terminating_element": null, "segregated_element": null, "method": "Periodic cells of alternating semiconductor and contact, each with two interfaces and its own orientation of the contact, which takes the strain. The learned potential PET-MAD chose each cell's endings and arrangement. Our DFT code then relaxed all but the semiconductor's middle in r²SCAN (PAW, 480 eV). A barrier joins r²SCAN's Fermi level to the bulk's HSE06 band edges through the electrostatic potential in that middle, with spin–orbit coupling in the valence edge. It is the named face's, and the interface energy is the mean of that face's and the opposite one's. The interface energy is against the bulk semiconductor and the strained contact, whose strain energy is the learned potential's, at the chemical potentials given, which are in the middle of any range that is left free, and against the pure element for any added atoms. That with no reservoir has each cell at the potentials that favour it least, of those that the two crystals allow. A relaxation has settled once its forces are under 0.12 eV/Å and the next step promises under 0.03 eV, or once they are under 0.35 eV/Å and two steps have gained under 0.03 eV.", "check_against_measurements": {"summary": "This method failed its comparison with measurements on such contacts. Against published electron barriers of 13 contacts on GaN and AlN, it was 1.16 eV off (root mean square), though studies of n-type and p-type layers differ by more than that among themselves. Within one study, the difference between two contacts was 1.00 eV off, which is worse than the 0.42 eV of predicting none. AlGaN₂, BN, most compounds and interface energies are unchecked. That comparison came before the search was made to favour stoichiometric faces, and a rerun of most of its cases was still worse than predicting none. The calculated gaps of GaN and AlN are 3.15 and 5.61 eV, against a measured 3.43 (Liu et al., MRS Proceedings) and 6.02 (Physical Review B 82, 075208, 2010). So these values are this method's, and aren't known to be a real contact's.", "properties": {}}, "notes": ["with one cell, the barrier is that of the arrangement found, and another search could give a different one", "on this polar face the barrier is rough, as the potential's slope in the semiconductor's middle is followed in a straight line to the face", "every interface is clean and at 0 K; the search lets the outer 3 to 4 Å of each crystal mix, which for a reactive metal can take up most or all of the contact, as that may be only 11 Å thick", "the search is short and can miss the lowest arrangement, and the barriers have no image lowering or band bending", "the k-mesh is shifted to leave out the zone's centre, so states at a band's very edge aren't sampled; a negative barrier means that the Fermi level lies in the band, and its size is rough", "VASP supplied the band edges' small steps from the k-mesh to the true extrema, and the spin–orbit shift", "the search could add or remove outer atoms, so the element that meets the contact needn't be the one that usually ends this face"], "caution": "Some of these results are doubtful; see the notes after them.", "electron_barrier_eV": 3.07, "hole_barrier_eV": 2.53, "hse06_band_gap_eV": 5.61, "interface_energy_J_per_m2": 1.77, "interface_energy_with_no_reservoir_J_per_m2": 2.23, "values_are": "means over the cells", "cells_without_a_result": 0, "barrier_standard_error_eV": 0.27, "barrier_standard_error_is": "from the 0.27 eV by which such a contact's cells usually scatter", "chemical_potentials_against_the_elements_eV": {"Al": -2.78, "N": -0.48, "Mo": -0.24}, "cells": [{"contact_face": "(101)", "contact_strains_percent": [5.2, -6.7], "area_angstrom2": 75.2, "formula": "Al81Mo64N122", "electron_barrier_eV": 3.07, "hole_barrier_eV": 2.53, "interface_energy_J_per_m2": 1.77, "rough_electron_barrier_at_the_opposite_face_eV": 2.97, "k_mesh": [4, 4, 1], "largest_force_eV_per_angstrom": 0.113, "relaxation_settled": true, "thickest_mixed_layer_angstrom": 0.0, "contact_atoms": 96, "contact_atoms_over_3.6_angstrom_from_the_semiconductors": 62, "structure_from_the_learned_potential": {"lattice_angstrom": [[6.212, 5.38, 0.0], [-4.659, 8.069, 0.0], [-2.353, -1.014, 39.396]], "species": ["Mo", "Mo", "Mo", "Mo", "Mo", "Mo", "Mo", "N", "Mo", "N", "N", "N", "N", "N", "N", "N", "Mo", "Mo", "Mo", "Mo", "Mo", "Mo", "Mo", "Mo", "Mo", "N", "N", "N", "N", "N", "N", "N", "N", "N", "Al", "Al", "Al", "Al", "Al", "Al", "Al", "Al", "Al", "N", "N", "N", "N", "N", "N", "N", "N", "N", "Al", "Al", "Al", "Al", "Al", "Al", "Al", "Al", "Al", "N", "N", "N", "N", "N", "N", "N", "N", "N", "Al", "Al", "Al", "Al", "Al", "Al", "Al", "Al", "Al", "N", "N", "N", "N", "N", "N", "N", "N", "N", "Al", "Al", "Al", "Al", "Al", "Al", "Al", "Al", "Al", "N", "N", "N", "N", "N", "N", "N", "N", "N", "Al", "Al", "Al", "Al", "Al", "Al", "Al", "Al", "Al", "N", "N", "N", "N", "N", "N", "N", "N", "N", "Al", "Al", "Al", "Al", "Al", "Al", "Al", "Al", "Al", "N", "N", "N", "N", "N", "N", "N", "N", "N", "Al", "Al", "Al", "Al", "Al", "Al", "Al", "Al", "Al", "N", "N", "N", "N", "N", "N", "N", "N", "N", "Al", "Al", "Al", "Al", "Al", "Al", "Al", "Al", "Al", "N", "N", "N", "N", "N", "N", "N", "N", "N", "Al", "Al", "Al", "Al", "Al", "Al", "Al", "Al", "Al", "N", "N", "N", "N", "N", "N", "N", "N", "N", "Mo", "Mo", "Mo", "Mo", "Mo", "Mo", "N", "N", "N", "N", "Mo", "N", "N", "Mo", "Mo", "Mo", "N", "Mo", "N", "Mo", "Mo", "Mo", "Mo", "Mo", "Mo", "Mo", "Mo", "Mo", "Mo", "Mo", "Mo", "N", "N", "N", "N", "N", "N", "N", "N", "Mo", "Mo", "Mo", "Mo", "Mo", "Mo", "Mo", "Mo", "Mo", "Mo", "Mo", "Mo", "Mo", "Mo", "Mo", "Mo", "N", "N", "N", "N", "N", "N", "N", "N", "Mo", "Mo", "Mo", "Mo", "Mo", "Mo", "Mo", "Mo"], "cartesian_positions_angstrom": [[-1.353, 5.421, -16.299], [0.827, 10.209, -16.329], [2.964, 6.105, -16.303], [1.064, 1.595, -16.295], [3.206, 3.444, -15.487], [-3.43, 7.183, -15.469], [-1.221, 2.749, -15.453], [2.941, 7.958, -15.4], [0.808, 7.604, -15.37], [-1.301, 7.261, -15.276], [0.789, 11.934, -15.216], [0.93, 3.321, -15.172], [-1.575, 4.427, -14.444], [1.089, 9.413, -14.447], [3.091, 5.24, -14.386], [-1.592, 9.981, -14.169], [-1.447, 6.224, -13.508], [2.953, 8.672, -13.452], [4.574, 6.332, -13.3], [0.188, 3.571, -13.259], [-2.984, 8.761, -13.212], [1.76, 11.84, -13.195], [1.587, 6.142, -13.213], [3.127, 3.729, -12.98], [-0.251, 9.21, -12.966], [3.078, 10.699, -12.328], [4.626, 8.058, -12.235], [0.023, 5.359, -12.198], [-0.046, 0.096, -12.192], [1.54, 7.979, -12.18], [-1.502, 7.856, -12.156], [1.485, 2.673, -12.116], [0.085, 10.89, -12.048], [3.16, 5.564, -11.98], [3.105, 10.737, -10.346], [-1.557, 2.69, -10.308], [1.553, 8.048, -10.278], [-0.003, 5.369, -10.267], [-0.007, 0.024, -10.249], [-1.553, 8.026, -10.226], [1.547, 2.685, -10.21], [0.019, 10.789, -10.149], [3.111, 5.424, -10.125], [3.1, 8.964, -9.71], [-1.568, 6.238, -9.691], [-0.011, 3.583, -9.674], [1.591, 11.674, -9.672], [-0.005, 8.962, -9.681], [-3.092, 8.953, -9.67], [1.521, 6.279, -9.633], [3.099, 3.597, -9.638], [4.684, 6.304, -9.628], [3.105, 8.968, -7.785], [-1.56, 6.257, -7.771], [-0.011, 3.587, -7.762], [1.574, 11.662, -7.756], [0.002, 8.958, -7.756], [-3.102, 8.96, -7.753], [1.536, 6.282, -7.738], [4.672, 6.292, -7.734], [3.1, 3.589, -7.728], [0.008, 10.759, -7.191], [-1.55, 8.057, -7.187], [1.556, 8.076, -7.176], [1.546, 2.686, -7.177], [3.107, 10.751, -7.175], [3.105, 5.388, -7.176], [-1.56, 2.701, -7.168], [-0.008, 5.375, -7.17], [-4.652, 8.069, -7.166], [-3.104, 5.376, -5.27], [-1.551, 8.064, -5.274], [0.004, 10.758, -5.274], [-1.556, 2.695, -5.267], [-0.003, 5.378, -5.267], [1.556, 8.073, -5.27], [0.003, -0.001, -5.264], [1.55, 2.688, -5.268], [3.106, 5.383, -5.267], [1.553, 11.653, -4.685], [-3.103, 8.964, -4.685], [3.107, 3.586, -4.691], [3.105, 8.966, -4.679], [-1.555, 6.275, -4.683], [-0.001, 8.966, -4.689], [4.66, 6.278, -4.685], [-0.0, 3.585, -4.682], [1.551, 6.277, -4.687], [1.553, 11.656, -2.781], [-3.106, 8.966, -2.781], [3.106, 3.586, -2.781], [3.106, 8.966, -2.781], [-1.553, 6.276, -2.781], [0.0, 8.966, -2.781], [4.659, 6.276, -2.781], [0.0, 3.586, -2.781], [1.553, 6.276, -2.781], [-3.106, 5.38, -2.193], [-1.553, 8.069, -2.193], [0.0, 10.759, -2.193], [-1.553, 2.69, -2.193], [0.0, 5.38, -2.193], [1.553, 8.069, -2.193], [0.0, 0.0, -2.193], [1.553, 2.69, -2.193], [3.106, 5.38, -2.193], [-3.106, 5.38, -0.294], [-1.553, 8.069, -0.294], [0.0, 10.759, -0.294], [-1.553, 2.69, -0.294], [0.0, 5.38, -0.294], [1.553, 8.069, -0.294], [0.0, 0.0, -0.294], [1.553, 2.69, -0.294], [3.106, 5.38, -0.294], [1.553, 11.656, 0.294], [-3.106, 8.966, 0.294], [3.106, 3.586, 0.294], [3.106, 8.966, 0.294], [-1.553, 6.276, 0.294], [0.0, 8.966, 0.294], [4.659, 6.276, 0.294], [0.0, 3.586, 0.294], [1.553, 6.276, 0.294], [1.553, 11.656, 2.193], [-3.106, 8.966, 2.193], [3.106, 3.586, 2.193], [3.106, 8.966, 2.193], [-1.553, 6.276, 2.193], [0.0, 8.966, 2.193], [4.659, 6.276, 2.193], [0.0, 3.586, 2.193], [1.553, 6.276, 2.193], [-3.106, 5.38, 2.781], [-1.553, 8.069, 2.781], [0.0, 10.759, 2.781], [-1.553, 2.69, 2.781], [0.0, 5.38, 2.781], [1.553, 8.069, 2.781], [0.0, 0.0, 2.781], [1.553, 2.69, 2.781], [3.106, 5.38, 2.781], [-3.104, 5.385, 4.685], [-1.554, 8.065, 4.681], [0.008, 10.755, 4.668], [-1.552, 2.694, 4.675], [-0.003, 5.386, 4.679], [1.548, 8.073, 4.683], [-0.001, -0.009, 4.675], [1.559, 2.686, 4.678], [3.106, 5.379, 4.67], [1.548, 11.648, 5.302], [-3.108, 8.955, 5.273], [3.124, 3.581, 5.262], [3.1, 8.973, 5.266], [-1.556, 6.28, 5.315], [-0.012, 8.973, 5.294], [4.66, 6.273, 5.251], [0.006, 3.592, 5.256], [1.553, 6.276, 5.27], [4.658, 6.276, 7.13], [0.011, 3.596, 7.142], [3.094, 8.971, 7.155], [3.151, 3.576, 7.144], [-3.109, 8.952, 7.16], [1.554, 6.271, 7.162], [-0.024, 8.988, 7.195], [1.54, 11.644, 7.208], [-1.554, 6.278, 7.235], [-1.55, 2.692, 7.679], [1.589, 2.691, 7.684], [1.527, 8.076, 7.728], [3.12, 5.359, 7.73], [6.198, 5.381, 7.764], [0.017, 5.374, 7.79], [3.088, 10.748, 7.822], [-1.567, 8.088, 7.844], [0.005, 10.759, 7.9], [1.628, 2.717, 9.526], [-1.55, 2.69, 9.545], [1.492, 8.077, 9.594], [3.147, 5.346, 9.602], [6.149, 5.426, 9.64], [0.099, 5.332, 9.69], [3.038, 10.684, 9.712], [-1.591, 8.176, 9.749], [0.024, 10.768, 9.889], [0.034, 3.501, 10.121], [-1.527, 6.246, 10.172], [1.638, 6.285, 10.186], [3.109, 8.85, 10.2], [4.595, 6.344, 10.251], [-3.215, 9.057, 10.27], [3.079, 3.602, 10.352], [1.605, 11.746, 10.394], [0.022, 8.931, 10.421], [2.836, 7.196, 11.806], [0.425, 2.25, 11.867], [-1.742, 6.355, 12.083], [1.847, 12.641, 12.408], [2.625, 3.979, 12.478], [0.358, 8.297, 12.6], [4.602, 4.423, 12.624], [-1.734, 8.124, 12.704], [0.434, 4.031, 12.733], [2.441, 8.831, 12.792], [-1.635, 3.562, 12.845], [2.567, 5.833, 13.486], [0.642, 0.992, 13.518], [4.714, 6.302, 13.605], [0.503, 5.848, 13.66], [-1.871, 9.838, 13.699], [0.222, 9.978, 13.725], [2.38, 10.604, 13.749], [-1.707, 5.394, 13.851], [2.512, 7.668, 14.531], [0.538, 2.921, 14.527], [0.167, 11.81, 14.615], [-1.596, 7.237, 14.738], [2.56, 4.851, 15.424], [-4.057, 8.205, 15.392], [0.293, 8.876, 15.479], [-1.693, 4.153, 15.506], [-1.97, 10.319, 16.375], [2.332, 11.009, 16.435], [0.425, 6.284, 16.345], [4.668, 6.927, 16.327], [-1.733, 6.009, 16.492], [2.544, 6.643, 16.479], [0.57, 1.916, 16.478], [0.169, 10.693, 16.481], [0.508, 8.047, 17.468], [-1.442, 3.352, 17.445], [2.82, 4.068, 17.39], [-3.773, 7.432, 17.425], [-1.64, 7.804, 17.556], [2.634, 8.459, 17.474], [0.691, 3.733, 17.456], [4.964, 4.422, 17.478], [-1.486, 5.196, 18.478], [2.791, 5.859, 18.467], [0.835, 1.156, 18.473], [0.487, 9.911, 18.442], [2.743, 2.906, 19.194], [2.379, 11.653, 19.237], [0.419, 6.905, 19.241], [4.699, 7.605, 19.227], [-1.752, 8.399, 20.229], [2.533, 9.074, 20.204], [0.586, 4.305, 20.156], [4.838, 5.038, 20.19], [-1.545, 4.044, 20.267], [2.724, 4.687, 20.258], [-3.881, 8.056, 20.282], [0.392, 8.757, 20.173], [0.672, 6.07, 21.175], [4.956, 6.854, 21.21], [-1.635, 10.26, 21.139], [2.616, 10.9, 21.212], [-1.49, 5.837, 21.37], [2.824, 6.477, 21.296], [0.901, 1.798, 21.274], [0.509, 10.511, 21.284], [-1.344, 3.237, 22.358], [2.969, 3.888, 22.333], [-3.606, 7.301, 22.321], [0.584, 7.881, 22.158]]}, "structure_relaxed_in_r2scan": {"lattice_angstrom": [[6.212, 5.38, 0.0], [-4.659, 8.069, 0.0], [-2.716, -1.006, 39.343]], "species": ["Mo", "Mo", "Mo", "Mo", "Mo", "Mo", "Mo", "N", "Mo", "N", "N", "N", "N", "N", "N", "N", "Mo", "Mo", "Mo", "Mo", "Mo", "Mo", "Mo", "Mo", "Mo", "N", "N", "N", "N", "N", "N", "N", "N", "N", "Al", "Al", "Al", "Al", "Al", "Al", "Al", "Al", "Al", "N", "N", "N", "N", "N", "N", "N", "N", "N", "Al", "Al", "Al", "Al", "Al", "Al", "Al", "Al", "Al", "N", "N", "N", "N", "N", "N", "N", "N", "N", "Al", "Al", "Al", "Al", "Al", "Al", "Al", "Al", "Al", "N", "N", "N", "N", "N", "N", "N", "N", "N", "Al", "Al", "Al", "Al", "Al", "Al", "Al", "Al", "Al", "N", "N", "N", "N", "N", "N", "N", "N", "N", "Al", "Al", "Al", "Al", "Al", "Al", "Al", "Al", "Al", "N", "N", "N", "N", "N", "N", "N", "N", "N", "Al", "Al", "Al", "Al", "Al", "Al", "Al", "Al", "Al", "N", "N", "N", "N", "N", "N", "N", "N", "N", "Al", "Al", "Al", "Al", "Al", "Al", "Al", "Al", "Al", "N", "N", "N", "N", "N", "N", "N", "N", "N", "Al", "Al", "Al", "Al", "Al", "Al", "Al", "Al", "Al", "N", "N", "N", "N", "N", "N", "N", "N", "N", "Al", "Al", "Al", "Al", "Al", "Al", "Al", "Al", "Al", "N", "N", "N", "N", "N", "N", "N", "N", "N", "Mo", "Mo", "Mo", "Mo", "Mo", "Mo", "N", "N", "N", "N", "Mo", "N", "N", "Mo", "Mo", "Mo", "N", "Mo", "N", "Mo", "Mo", "Mo", "Mo", "Mo", "Mo", "Mo", "Mo", "Mo", "Mo", "Mo", "Mo", "N", "N", "N", "N", "N", "N", "N", "N", "Mo", "Mo", "Mo", "Mo", "Mo", "Mo", "Mo", "Mo", "Mo", "Mo", "Mo", "Mo", "Mo", "Mo", "Mo", "Mo", "N", "N", "N", "N", "N", "N", "N", "N", "Mo", "Mo", "Mo", "Mo", "Mo", "Mo", "Mo", "Mo"], "cartesian_positions_angstrom": [[-0.997, 5.337, -16.104], [1.089, 10.087, -16.362], [3.224, 5.982, -16.311], [1.429, 1.72, -16.111], [3.734, 3.532, -15.345], [-3.166, 7.188, -15.487], [-1.095, 2.565, -15.282], [3.097, 7.855, -15.471], [1.024, 7.518, -15.396], [-1.099, 7.271, -15.304], [1.089, 11.89, -15.31], [0.696, 3.614, -15.306], [-1.607, 4.342, -14.279], [1.272, 9.358, -14.489], [3.316, 5.337, -14.336], [-1.892, 10.025, -14.462], [-1.236, 6.185, -13.553], [2.93, 8.629, -13.464], [4.62, 6.403, -13.089], [0.275, 3.697, -13.279], [-3.067, 8.781, -13.253], [1.838, 11.799, -13.217], [1.669, 6.168, -13.224], [3.041, 3.721, -13.016], [-0.311, 9.387, -13.267], [3.082, 10.773, -12.298], [4.566, 8.05, -12.148], [0.051, 5.386, -12.134], [-0.009, 0.04, -12.161], [1.607, 7.963, -12.169], [-1.493, 8.07, -12.276], [1.494, 2.649, -12.124], [0.015, 10.833, -12.081], [3.162, 5.456, -11.936], [3.103, 10.754, -10.342], [-1.566, 2.696, -10.253], [1.555, 8.056, -10.29], [0.007, 5.38, -10.256], [-0.008, 0.011, -10.235], [-1.536, 8.056, -10.319], [1.54, 2.678, -10.233], [0.008, 10.768, -10.196], [3.11, 5.397, -10.102], [3.094, 8.981, -9.687], [-1.566, 6.272, -9.715], [-0.009, 3.586, -9.661], [1.571, 11.662, -9.674], [-0.001, 8.956, -9.689], [-3.087, 8.945, -9.685], [1.534, 6.288, -9.616], [3.096, 3.572, -9.625], [4.683, 6.297, -9.606], [3.1, 8.974, -7.778], [-1.56, 6.275, -7.794], [-0.006, 3.588, -7.76], [1.565, 11.655, -7.766], [0.001, 8.957, -7.778], [-3.097, 8.956, -7.773], [1.54, 6.286, -7.736], [4.672, 6.288, -7.724], [3.1, 3.577, -7.733], [0.007, 10.754, -7.18], [-1.548, 8.063, -7.182], [1.553, 8.079, -7.167], [1.544, 2.68, -7.169], [3.111, 10.761, -7.177], [3.105, 5.381, -7.167], [-1.561, 2.704, -7.163], [-0.013, 5.381, -7.17], [-4.648, 8.065, -7.166], [-3.104, 5.381, -5.275], [-1.552, 8.066, -5.277], [0.004, 10.755, -5.274], [-1.557, 2.696, -5.266], [-0.006, 5.381, -5.27], [1.554, 8.076, -5.269], [0.006, -0.002, -5.268], [1.549, 2.685, -5.268], [3.105, 5.38, -5.266], [1.553, 11.654, -4.682], [-3.103, 8.964, -4.68], [3.106, 3.584, -4.686], [3.105, 8.97, -4.677], [-1.554, 6.277, -4.679], [-0.002, 8.965, -4.681], [4.66, 6.277, -4.683], [-0.0, 3.587, -4.68], [1.551, 6.278, -4.684], [1.553, 11.656, -2.781], [-3.106, 8.966, -2.781], [3.106, 3.586, -2.781], [3.106, 8.966, -2.781], [-1.553, 6.276, -2.781], [0.0, 8.966, -2.781], [4.659, 6.276, -2.781], [0.0, 3.586, -2.781], [1.553, 6.276, -2.781], [-3.106, 5.38, -2.193], [-1.553, 8.069, -2.193], [0.0, 10.759, -2.193], [-1.553, 2.69, -2.193], [0.0, 5.38, -2.193], [1.553, 8.069, -2.193], [0.0, 0.0, -2.193], [1.553, 2.69, -2.193], [3.106, 5.38, -2.193], [-3.106, 5.38, -0.294], [-1.553, 8.069, -0.294], [0.0, 10.759, -0.294], [-1.553, 2.69, -0.294], [0.0, 5.38, -0.294], [1.553, 8.069, -0.294], [0.0, 0.0, -0.294], [1.553, 2.69, -0.294], [3.106, 5.38, -0.294], [1.553, 11.656, 0.294], [-3.106, 8.966, 0.294], [3.106, 3.586, 0.294], [3.106, 8.966, 0.294], [-1.553, 6.276, 0.294], [0.0, 8.966, 0.294], [4.659, 6.276, 0.294], [0.0, 3.586, 0.294], [1.553, 6.276, 0.294], [1.553, 11.656, 2.193], [-3.106, 8.966, 2.193], [3.106, 3.586, 2.193], [3.106, 8.966, 2.193], [-1.553, 6.276, 2.193], [0.0, 8.966, 2.193], [4.659, 6.276, 2.193], [0.0, 3.586, 2.193], [1.553, 6.276, 2.193], [-3.106, 5.38, 2.781], [-1.553, 8.069, 2.781], [0.0, 10.759, 2.781], [-1.553, 2.69, 2.781], [0.0, 5.38, 2.781], [1.553, 8.069, 2.781], [0.0, 0.0, 2.781], [1.553, 2.69, 2.781], [3.106, 5.38, 2.781], [-3.104, 5.386, 4.687], [-1.553, 8.067, 4.685], [0.007, 10.754, 4.671], [-1.552, 2.695, 4.681], [-0.002, 5.385, 4.685], [1.547, 8.073, 4.688], [0.0, -0.009, 4.68], [1.56, 2.688, 4.683], [3.107, 5.38, 4.676], [1.548, 11.646, 5.289], [-3.106, 8.957, 5.263], [3.126, 3.582, 5.254], [3.1, 8.974, 5.258], [-1.554, 6.281, 5.304], [-0.01, 8.973, 5.289], [4.663, 6.275, 5.245], [0.007, 3.592, 5.254], [1.554, 6.277, 5.271], [4.665, 6.277, 7.136], [0.008, 3.595, 7.15], [3.098, 8.973, 7.154], [3.152, 3.576, 7.145], [-3.105, 8.953, 7.158], [1.56, 6.273, 7.174], [-0.019, 8.987, 7.2], [1.541, 11.644, 7.2], [-1.553, 6.28, 7.228], [-1.555, 2.693, 7.675], [1.588, 2.693, 7.669], [1.536, 8.081, 7.728], [3.128, 5.36, 7.718], [6.208, 5.377, 7.738], [0.015, 5.377, 7.777], [3.091, 10.752, 7.799], [-1.565, 8.085, 7.822], [0.007, 10.76, 7.876], [1.624, 2.721, 9.524], [-1.567, 2.682, 9.562], [1.502, 8.099, 9.608], [3.183, 5.348, 9.606], [6.172, 5.407, 9.631], [0.088, 5.327, 9.687], [3.017, 10.686, 9.702], [-1.589, 8.176, 9.742], [0.014, 10.768, 9.896], [0.031, 3.498, 10.098], [-1.545, 6.248, 10.158], [1.65, 6.284, 10.145], [3.113, 8.877, 10.22], [4.648, 6.329, 10.205], [-3.207, 9.059, 10.24], [3.071, 3.605, 10.325], [1.588, 11.736, 10.371], [0.009, 8.928, 10.392], [2.593, 7.028, 11.887], [0.361, 2.185, 11.831], [-1.798, 6.301, 12.059], [1.8, 12.641, 12.471], [2.554, 3.908, 12.452], [0.258, 8.212, 12.651], [4.535, 4.428, 12.648], [-1.812, 8.089, 12.761], [0.373, 3.95, 12.753], [2.341, 8.748, 12.841], [-1.77, 3.448, 12.757], [2.498, 5.782, 13.506], [0.57, 0.997, 13.55], [4.653, 6.308, 13.654], [0.442, 5.832, 13.624], [-1.945, 9.825, 13.671], [0.165, 9.978, 13.73], [2.277, 10.574, 13.755], [-1.755, 5.307, 13.803], [2.438, 7.651, 14.606], [0.394, 2.916, 14.561], [0.062, 11.8, 14.647], [-1.709, 7.16, 14.73], [2.49, 4.842, 15.438], [-4.096, 8.18, 15.412], [0.2, 8.858, 15.47], [-1.798, 4.131, 15.494], [-2.048, 10.284, 16.356], [2.23, 11.021, 16.458], [0.324, 6.287, 16.415], [4.586, 6.9, 16.37], [-1.794, 5.973, 16.495], [2.482, 6.624, 16.514], [0.519, 1.884, 16.497], [0.127, 10.679, 16.483], [0.389, 8.078, 17.472], [-1.567, 3.336, 17.433], [2.694, 4.032, 17.386], [-3.894, 7.437, 17.497], [-1.721, 7.802, 17.519], [2.538, 8.476, 17.486], [0.589, 3.757, 17.442], [4.879, 4.432, 17.481], [-1.627, 5.16, 18.448], [2.667, 5.834, 18.451], [0.736, 1.196, 18.488], [0.374, 9.913, 18.45], [2.702, 2.914, 19.208], [2.302, 11.659, 19.261], [0.342, 6.903, 19.23], [4.621, 7.631, 19.233], [-1.829, 8.399, 20.217], [2.451, 9.069, 20.194], [0.498, 4.282, 20.134], [4.762, 5.036, 20.229], [-1.604, 4.041, 20.281], [2.65, 4.701, 20.256], [-3.965, 8.096, 20.264], [0.338, 8.746, 20.161], [0.496, 6.078, 21.17], [4.786, 6.838, 21.277], [-1.775, 10.29, 21.194], [2.462, 10.846, 21.305], [-1.613, 5.9, 21.263], [2.701, 6.495, 21.271], [0.815, 1.824, 21.305], [0.394, 10.529, 21.264], [-1.367, 3.309, 22.267], [2.886, 4.048, 22.263], [-3.749, 7.317, 22.226], [0.512, 7.914, 22.128]]}}], "notes_on_the_results": {"notes": ["the search could add or remove atoms at the chemical potentials given, as if from a reservoir, and the interface energy includes what that gained; had the two crystals been their only source, with pure elements left over, the same cells would give 2.23 J/m², or less if those elements reacted in turn", "the learned potential has this contact's own cell up to 4% from r²SCAN's, so its choice of cells, and the strain energy that the interface energy rests on, are less sure"]}, "run_times": ["structure search with the learned potential PET-MAD (267 atoms): 1,120 s on 16 vCPUs (AMD EPYC).", "r²SCAN relaxation in our DFT code (267 atoms): 832 s on 16 vCPUs (AMD EPYC).", "r²SCAN single point in our DFT code (267 atoms): 6,662 s on 16 vCPUs (Intel Xeon)."]}